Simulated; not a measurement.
{"formula": "BaGaF5", "space_group": "P2_1", "property": "relaxed structure and formation energy", "method": {"name": "r²SCAN", "program": "dft", "known_error": "On oxides and halides in our tests, it missed measured formation enthalpies by 0.07 eV per atom and volumes by 1% on average. Its competing phases and elements may have used any of our builds. Put on one zero, their energies agreed within 0.13 meV per atom in nine of ten, but about one magnetic run in fifty ended in another state."}, "notes": ["The hull is built from a list of measured and predicted phases of these elements, in the same method. Most of those were relaxed by a learned potential and then loosely by DFT, which in a few left the potential's cell as it was.", "A label such as Ba1 counts that element's sites, in the structure's order.", "The formation energy is relative to bcc Ba, α-Ga and F₂ molecules.", "The gap of a halide in r²SCAN is typically 25 to 35% too narrow, by our tests."], "structure": {"cell": {"a": 5.402, "b": 9.664, "c": 7.544, "beta": 91.33}, "sites": [["Ba", "2a", 0.0168, 0, 0.3872], ["Ba", "2a", 0.4773, 0.6568, 0.1383], ["Ga", "2a", 0.0226, 0.368, 0.0768], ["Ga", "2a", 0.4683, 0.7631, 0.6277], ["F", "2a", 0.0186, 0.2355, 0.8958], ["F", "2a", 0.0789, 0.4842, 0.2676], ["F", "2a", 0.1799, 0.7415, 0.7888], ["F", "2a", 0.2325, 0.4721, 0.9357], ["F", "2a", 0.2434, 0.7506, 0.4345], ["F", "2a", 0.2568, 0.9488, 0.028], ["F", "2a", 0.2701, 0.267, 0.5303], ["F", "2a", 0.3134, 0.2611, 0.1662], ["F", "2a", 0.4101, 0.9494, 0.6499], ["F", "2a", 0.4823, 0.572, 0.6454]], "relaxed_in": "r²SCAN", "before_relaxation": {"source": "a guess, made by putting other elements into another crystal's structure, and relaxing or resizing it with learned potentials", "space_group": "P2_1", "cell": {"a": 5.376, "b": 9.815, "c": 7.506, "beta": 91.09}, "sites": [["Ba", "2a", 0.0194, 0, 0.3898], ["Ba", "2a", 0.4761, 0.65, 0.1342], ["Ga", "2a", 0.0229, 0.3661, 0.0758], ["Ga", "2a", 0.4676, 0.7647, 0.623], ["F", "2a", 0.0244, 0.2287, 0.9038], ["F", "2a", 0.0785, 0.4845, 0.264], ["F", "2a", 0.1705, 0.7431, 0.7789], ["F", "2a", 0.2237, 0.4707, 0.9282], ["F", "2a", 0.2473, 0.7508, 0.4265], ["F", "2a", 0.2641, 0.9383, 0.0298], ["F", "2a", 0.2646, 0.2675, 0.5317], ["F", "2a", 0.3236, 0.2676, 0.1649], ["F", "2a", 0.4088, 0.9486, 0.6448], ["F", "2a", 0.4849, 0.5771, 0.6474]]}}, "values": {"formation_energy_eV_per_atom": -3.515, "energy_above_hull_meV_per_atom": 13, "cohesive_energy_eV_per_atom": 4.84, "band_gap_eV": 6.95, "gap_is_direct": true, "least_direct_gap_eV": 6.95, "density_g_per_cm3": 5.1, "volume_Å3_per_atom": 14.06, "magnetic_order": "none", "dimensions_of_bonding": 3, "is_polar": true, "nearest_neighbours_Å": {"Ga–F": 1.84, "Ba–F": 2.63}, "neighbours": {"Ba1 and Ba2": "11 F at 2.63 to 3.17 Å [more F from 3.33 Å]", "Ga1 and Ga2": "6 F at 1.84 to 2.01 Å [GaF₆ octahedron, angles 83 to 101°]", "F1, F2, F4, F9 and F10": "1 Ga at 1.84 to 1.87 Å and 2 Ba at 2.63 to 2.91 Å", "F3": "2 Ga at 1.94 and 2.01 Å (135° apart) and 2 Ba at 2.88 and 3.16 Å", "F5": "1 Ga at 1.88 Å and 3 Ba (1 at 2.72, 1 at 2.75 and 1 at 3.12 Å)", "F6 and F7": "1 Ga at 1.86 to 1.87 Å and 3 Ba at 2.79 to 3.17 Å", "F8": "2 Ga at 1.93 and 1.99 Å (137° apart) and 1 Ba at 2.77 Å"}, "shortest_distances_of_other_pairs_Å": {"Ga–Ga": 3.64, "Ba–Ga": 3.65}, "lowest_mixture_of_other_formulas": [{"formula": "GaF3", "space_group": "R-3c", "share_of_atoms": 0.571, "formation_energy_eV_per_atom": -2.903, "structure_is_from": "the Materials Project"}, {"formula": "BaF2", "space_group": "Fm-3m", "share_of_atoms": 0.429, "formation_energy_eV_per_atom": -4.183, "structure_is_from": "the Materials Project"}], "energy_above_that_mixture_meV_per_atom": -63}, "measured": ["Measured on BaGaF5 (P212121): volume 14.02 Å³/atom (diffraction)."], "notes_on_the_results": {"notes": ["DFT reaches this structure both by itself and after a learned potential has taken the relaxation's first steps. No distortion of lower symmetry was looked for, except any that an order of spins or orbitals brings, so the crystal may be unstable against one.", "Through its 11 F, Ba1 shares a face with 1 Ga, edges with 6 Ba and 3 Ga, and corners with 4 Ba and 3 Ga. Through its 11 F, Ba2 shares a face with 1 Ga, edges with 4 Ba and 4 Ga, and corners with 6 Ba and 2 Ga. Through its 6 F, Ga1 shares a face with 1 Ba, edges with 3 Ba, and corners with 3 Ba and 2 Ga (Ga–F–Ga 135 to 137°). Through its 6 F, Ga2 shares a face with 1 Ba, edges with 4 Ba, and corners with 2 Ba and 2 Ga (Ga–F–Ga 135 to 137°).", "The crystal lies 13 meV per atom above another structure of this formula, a measured one (COD 1529817) in space group P2_12_12_1. That structure has a formation energy of −3.528 eV per atom and 13.9 Å³ per atom, and is listed with 28 atoms in its primitive cell. On its own mesh of k-points, that structure's gap is 7.1 eV in r²SCAN.", "No moments survive from a start with parallel spins.", "The band gap is direct, at Γ."]}, "run_times": {"relaxation_and_ground_state": ["The learned potential PET-MAD, first guess at the structure, which DFT may not use (28 atoms): 19 s on 4 vCPUs (AMD EPYC).", "r²SCAN single point, 3 runs (28 atoms): from 13 s (24 k-points, spin-polarised) to 21 s (96 k-points) on 16 vCPUs (AMD EPYC), summing to 50 s.", "r²SCAN relaxation, 2 runs (28 atoms): 14 s (16 k-points, 5 steps) and 17 s (24 k-points, 6 steps) on 16 vCPUs (AMD EPYC).", "r²SCAN single point with band energies (28 atoms, 24 k-points, bands at 76 k-points): 27 s on 16 vCPUs (AMD EPYC).", "r²SCAN single point with band energies (28 atoms, 24 k-points, bands at 5 k-points): 24 s on 4 vCPUs (AMD EPYC).", "Together these used 32 vCPU-minutes."]}}